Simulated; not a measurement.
{"formula": "C4H4N6", "space_group": "Fdd2", "property": "Bader charges", "method": {"name": "r²SCAN+rVV10, with Bader's analysis of the density", "program": "our DFT code", "known_error": "In our tests on over 100 crystals, our DFT code's and VASP's mean charges of an element differed by 0.01 e in the median, and by about 0.3 e at most, in perchlorates, where our DFT code's match a calculation with all the electrons."}, "notes": ["Sites are numbered by element in the order of the structure's list, and are given only where an element's atoms differ by 0.05 e or more.", "A Bader charge is not an oxidation state: in a salt it's usually smaller, and in an alloy it also counts how the atoms share the space.", "Our own script averages the atoms' charges, and gives any maximum of the density on a bond between two like atoms of a non-metal or metalloid to those atoms.", "The remaining notes are on the crystal's structure and ground state.", "In a crystal of molecules, the gap in r²SCAN+rVV10 was typically 35 to 45% narrower than by G₀W₀ in our tests."], "structure": {"cell": {"a": 13.365, "b": 16.91, "c": 5.045}, "sites": [["C", "16b", 0.0142, 0.1631, 0], ["C", "16b", 0.043, 0.09, 0.9106], ["H", "16b", 0.032, 0.2208, 0.922], ["H", "16b", 0.0892, 0.0698, 0.7487], ["N", "16b", 0.0024, 0.4598, 0.5824], ["N", "16b", 0.0452, 0.3468, 0.7167], ["N", "16b", 0.0563, 0.4214, 0.7689]], "relaxed_in": "r²SCAN+rVV10", "starting_structure": "a measured one from the Crystallography Open Database"}, "values": {"mean_charges_e": {"C": 0.42, "H": 0.18, "N": -0.4}, "charges_of_unlike_sites_e": {"C1": 0.47, "C2": 0.36, "H1": 0.15, "H2": 0.21, "N1": -0.48, "N2": -0.63, "N3": -0.07}, "mean_basin_volumes_Å3": {"C": 11.0, "H": 5.5, "N": 12.8}}, "ground_state": {"method": "r²SCAN+rVV10", "program": "our DFT code", "energy_above_hull_meV_per_atom": 451, "magnetic_order": "none"}, "notes_on_the_results": {"notes": ["The remaining notes are on the crystal's structure and ground state.", "Another structure of this formula, a measured one (COD 4301453) in space group Pnma, made of separate C₄N₅ and NH₄ groups, lies 163 meV per atom below the crystal."]}, "run_times": {"this_property": ["Our DFT code, r²SCAN+rVV10 single point with Bader charges (28 atoms, 160 k-points): 16 s on 16 vCPUs (AMD EPYC)."]}}